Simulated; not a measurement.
{"formula": "ScZr6In", "space_group": "P4/mmm", "property": "optical response and colour of a metal", "method": {"name": "r²SCAN", "program": "dft", "known_error": "In our tests on 21 metals, its reflectance near 633 nm missed the measured one by 4 percentage points in the median, but by 19 to 28 in copper, TiN and AuAl₂, and in an earlier test by 38 in VN."}, "notes": ["The spectrum is that of independent particles, without local fields or spin–orbit coupling. The free electrons' damping isn't calculated, but taken as 0.1 eV. The transitions between bands are smeared by 0.1 eV, and their lifetimes, which would smooth peaks and dips, are left out.", "A reflectance is a flat surface's at normal incidence, and the colour is that of its mirror reflection in daylight. They and ε are means over polarisations. The film is free-standing and has that mean ε, and the sunlight is AM1.5G. The sphere is far smaller than the wavelength, and a value for a range is a mean over photon energy.", "The lowest plasmon is taken as the first energy at which ε₁ rises through zero with an ε₂ under 2, or under 5 if that zero is sharp. The strongest peak of energy loss can lie far higher. Over 8 eV ε₁ often grazes zero, so the plasmon can be many eV wide, and another zero could have counted. Its energy hasn't been tested against measurement."], "values": {"unscreened_plasma_energy_of_free_electrons_eV": 2.77, "least_unscreened_plasma_energy_over_polarisations_eV": 2.35, "polarisation_of_plasmon_and_onset": "across c", "lowest_plasmon_eV": 15.75, "interband_onset_eV": null, "reflectance_percent": {"450 nm": 52, "550 nm": 58, "633 nm": 62, "650 nm": 63}, "permittivity_at_633_nm": {"ε1": -7.1, "ε2": 22}, "interband_ε2": {"0.5 eV": 84, "0.75 eV": 63, "1 eV": 45, "1.25 eV": 41, "1.5 eV": 35, "2 eV": 22, "3 eV": 15, "5 eV": 7.2}, "plasmonic_quality_−ε1/ε2_at_633_nm": 0.32, "colour_CIELAB": {"L*": 81, "a*": 3, "b*": 6, "C*": 6}, "sunlight_absorbed_by_an_opaque_piece_percent": 38, "daylight_through_a_10_nm_film_percent": 24, "width_of_hyperbolic_range_eV": 0.0, "absorption_of_a_small_sphere_in_water_um2_per_um3": {"400 to 700 nm": 16, "700 to 1350 nm": 4.0}, "mean_interband_ε2_from_800_to_2500_nm": 51}, "structure": {"cell": {"a": 4.496, "c": 9.094}, "sites": [["Sc", "1a", 0, 0, 0], ["Zr", "1c", 0.5, 0.5, 0], ["Zr", "1d", 0.5, 0.5, 0.5], ["Zr", "4i", 0, 0.5, 0.2519], ["In", "1b", 0, 0, 0.5]], "relaxed_in": "r²SCAN", "starting_structure": "a calculated one from the Alexandria database"}, "ground_state": {"method": "r²SCAN", "program": "dft", "energy_above_hull_meV_per_atom": 56, "magnetic_order": "none"}, "notes_on_the_results": {"notes": ["The free electrons' plasma energy is 2.77 eV (3.0 across c and 2.4 along c). The plasmon is given for light polarised across c, where the crystal conducts best. With the transitions between bands, the lowest plasmon lies at 15.75 eV, where that polarisation's ε₁ rises through zero and ε₂, with the free electrons' part, is 0.33.", "Up to 8 eV, the mean ε₂ of the transitions between bands has a local peak of 5.7 at 7.1 eV. For light polarised across c, the ε₂ of the transitions between bands is already over 1 at 0.3 eV, the lowest energy that is looked at, so no onset is given. A clear window, in which it stays under 1 just above the plasmon, is looked for only where the plasmon lies under 5 eV.", "The absorption of a small sphere of it in water has no strong, clear peak between 0.5 and 5 eV, but rises to 75 μm² per μm³ by 5 eV. The sphere's plasmon needs ε₁ near −3.5 and a small ε₂.", "From 0.3 eV, the lowest energy that is looked at, to 0.60 eV, ε₁ is negative for one polarisation and positive for another, and that is the widest of several such stretches. But to count as hyperbolic it has to be larger in size than ε₂ in both, and no such range is 0.05 eV wide. Within that stretch it comes nearest at 0.41 eV, where ε is −17 + 93i across c and 12 + 118i along c."]}, "run_times": {"this_property": ["r²SCAN single point with independent-particle optics (8 atoms, 384 k-points, 192-point k-mesh for the optics, 136 bands, k·p interpolation between the k-points): 70 s on 4 vCPUs (AMD EPYC)."]}}